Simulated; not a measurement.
{"formula": "NbNi9Si2", "space_group": "P4/mmm", "property": "electric field gradients and quadrupole couplings", "method": {"name": "r²SCAN", "program": "our DFT code", "known_error": "In our tests on 74 crystals, 83 quadrupole couplings of various elements lay typically 10% from the measured ones, and within 25% four times in five, though small ones can be far off."}, "notes": ["The gradients are for atoms at rest. Vzz is the tensor's principal value of largest size. A coupling is the size of eQVzz/h, for the isotope's tabulated quadrupole moment Q (Stone, IAEA, INDC(NDS)-0833, 2021). A site's number counts its element's sites in the structure's order.", "The gradient at Ni1, Ni2, Ni3 and Ni4 is less sure than the known error says. In our repeats of gradients over 0.3 × 10²¹ V/m² that passed our other checks, our DFT code's and VASP's sizes differed by over a quarter at 17 of 48 sites of Ni and 12 of 44 of Ir, against 4% of all others."], "caution": "Some of these results are doubtful; see the notes after them.", "structure": {"cell": {"a": 3.544, "c": 10.473}, "sites": [["Nb", "1a", 0, 0, 0], ["Ni", "1c", 0.5, 0.5, 0], ["Ni", "2e", 0, 0.5, 0.5], ["Ni", "2h", 0.5, 0.5, 0.3381], ["Ni", "4i", 0, 0.5, 0.1761], ["Si", "2g", 0, 0, 0.3408]], "relaxed_in": "r²SCAN", "starting_structure": "a calculated one from the Alexandria database"}, "values": {"sites": {"Nb": {"Vzz_1e21_V_per_m2": 2.84, "asymmetry": 0.0, "Vzz_axis": "along c", "isotope": "93Nb", "quadrupole_coupling_size_MHz": 22.0, "highest_NQR_line_MHz": 3.67}, "Ni1": {"Vzz_1e21_V_per_m2": -4.01, "asymmetry": 0.0, "isotope": "61Ni", "quadrupole_coupling_size_MHz": 15.7, "highest_NQR_line_MHz": 7.86}, "Ni2": {"Vzz_1e21_V_per_m2": -4.53, "asymmetry": 0.14, "isotope": "61Ni", "quadrupole_coupling_size_MHz": 17.8, "highest_NQR_line_MHz": 8.91}, "Ni3": {"Vzz_1e21_V_per_m2": -4.6, "asymmetry": 0.0, "isotope": "61Ni", "quadrupole_coupling_size_MHz": 18.0, "highest_NQR_line_MHz": 9.01}, "Ni4": {"Vzz_1e21_V_per_m2": -4.0, "asymmetry": 0.12, "isotope": "61Ni", "quadrupole_coupling_size_MHz": 15.7, "highest_NQR_line_MHz": 7.85}, "Si": {"Vzz_1e21_V_per_m2": 0.15, "asymmetry": 0.0}}}, "ground_state": {"method": "r²SCAN", "program": "our DFT code", "energy_above_hull_meV_per_atom": 21, "magnetic_order": "none"}, "notes_on_the_results": {"notes": ["By Löwdin's projections, Nb's d orbitals hold 4.44 electrons, and dxy + dx²−y² − (dxz + dyz)/2 − dz² is +0.12, with z along the axis of Vzz. These counts move charge from anions to cations, so they compare only between sites with like neighbours, and to about 0.03 electron. A positive imbalance makes Vzz more positive, but uneven p orbitals, which aren't counted, often outweigh it.", "At Ni1, Ni2, Ni3, Ni4 and Si, a coarser mesh of k-points may change the gradient by up to a quarter, or by 0.04 × 10²¹ V/m² where it is small."]}, "run_times": {"this_property": ["Our DFT code, r²SCAN single point with electric field gradients (12 atoms, 1,352 k-points): 19 s on 16 vCPUs (AMD EPYC).", "Our DFT code, r²SCAN single point with electric field gradients (12 atoms, 726 k-points): 37 s on 4 vCPUs (AMD EPYC).", "Our DFT code, r²SCAN single point (12 atoms, 726 k-points): 54 s on 4 vCPUs (AMD EPYC).", "Together these used 11 vCPU-minutes."]}}